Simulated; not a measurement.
{"material": "amorphous SiO₂/largely crystalline HfO₂ with an oxide layer of 75% Sr and 25% B", "family": "dipole layers between amorphous silica and largely crystalline hafnia", "design": {"dopant": "B", "codopant": "Sr", "share": 75}, "added_cations_1e14_per_cm2": {"B": 1.81, "Sr": 5.44}, "method": "Learned potentials made this structure. NEP89 quenched the two films, and PET-MAD relaxed them, and then, with every mass set to 25 u, melted the middle of the stack at 5000 K, held it at 3200 K for 4.5 ps, cooled it to 1400 K in 9 ps and then to 100 K, and relaxed it. r²SCAN at 500 eV (PAW, Γ point, dipole correction) then relaxed it for up to 12 steps, towards 0.12 eV/Å. Atoms tagged 0 stayed where the potentials put them, and those tagged 2 moved as one body. The undoped stacks' and crystalline oxides' values were calculated beforehand in the DFT code, with the same PAW files. A threshold shift is the vacuum step of a blank, which is the same stack with a layer of HfO₂, less this stack's.", "check_against_measurements": "This method missed its check: for six elements, differences between mean shifts were 0.32 V off, where 0.25 was allowed and predicting no change gives 0.44. That supports a large change's direction, and not its size. The other quantities are unchecked. No measured shift was compared for B. Measured with Sr alone, in other stacks: the most negative of five caps of unknown dose (Kirsch et al., Applied Physics Letters, 2008), whose shifts were 0.25 to 0.6 V in size (Sivasubramani et al., VLSI Symposium 2007).", "limits": "There is no silicon channel, gate metal or fixed charge, and the layer was put at the interface by hand. The potentials have no explicit long-range electrostatics. PET-MAD's energies favour large dipoles more than r²SCAN's do, so it probably exaggerates differences between layers. The slab's free faces can set its gap. The melt's height is fixed by an assumed volume for each oxide, which the added thickness mostly repeats.", "note": "This is one small glass. Its step scatters from glass to glass by 0.6 to 1.2 V, depending on the layer, so only the mean of many is a prediction. A state's shares are as the DFT code divides it among the atoms, and another division would give other shares.", "zero_of_the_shifts": "The blank only adds HfO₂ to HfO₂, which should shift nothing, yet its vacuum step lies 0.26 ± 0.05 V from that of the stack with no layer, for an unknown cause. So the zero of these shifts is unsure by about that much, and those from the blank were mostly more negative than the measured ones.", "threshold_shift_of_all_cells_V": {"mean": -0.932, "standard_error": 0.089, "cells": 127, "mean_from_the_stack_with_no_layer": -0.661}, "r2SCAN": {"vacuum_step_hafnia_less_silica_eV": -2.259, "slab_gap_eV": 2.284, "highest_filled_state_shares": {"Si": 0.04, "O": 0.94, "Hf": 0.0, "Sr": 0.02, "B": 0.0}, "lowest_empty_state_shares": {"Si": 0.0, "O": 0.39, "Hf": 0.61, "Sr": 0.0, "B": 0.0}, "threshold_shift_V": 0.48, "largest_force_left_eV_per_angstrom": 0.822, "dopants": {"B": {"effective_coordination_number": 2.93, "oxygen_bond_angstrom": 1.37, "share_of_its_oxygens_on_Si": 0.17, "share_of_its_oxygens_on_Hf": 0.67}, "Sr": {"effective_coordination_number": 4.93, "oxygen_bond_angstrom": 2.503, "share_of_its_oxygens_on_Si": 0.54, "share_of_its_oxygens_on_Hf": 0.5}}, "Si_O_Si_bridges": 43, "oxygens_on_one_Si": 10, "O_O_bonds": 0}, "structure_from_the_learned_potentials": {"cell_angstrom": [10.5, 10.5, 29.0], "elements": "Si O O Si O O O O O O O O O O Si O O O O Si O Si O Si O O O Si O O Si O Si Si O O O O O Si O O Si Si Si Si Si O O O O O O Si Si O O O Si Si Si Si O O O O O O Si Si O O O O O Hf O O Hf Hf O O O Hf Hf O Hf O Hf O O Hf O O O O O O O O O O Hf Hf O Hf O Hf Hf Hf O O Hf O O O O O O O O Hf O O O O O O Hf O O Hf O Hf Hf O Hf O Hf Hf Hf O O O Sr B O Sr O Sr B O Sr O Sr O Sr O O O O", "tags": "01100000110010110111111101010010011001101110101111100110110000110000011012222112121222122211122222122121112111112111221112112121122211112221212211111111111111111", "positions_angstrom": [[5.218, 5.362, 8.012], [1.28, 6.219, 11.827], [8.273, 3.675, 9.209], [4.324, 3.213, 6.123], [1.137, 1.319, 5.939], [6.629, 0.207, 6.141], [0.399, 10.289, 8.093], [4.559, 6.758, 7.453], [1.769, 3.959, 10.432], [3.519, 8.196, 16.002], [2.836, 3.386, 5.481], [2.194, 7.564, 6.669], [0.829, 7.972, 9.832], [7.838, 1.337, 8.259], [1.45, 2.754, 9.363], [10.112, 5.59, 10.008], [4.456, 1.588, 6.252], [9.146, 9.323, 9.864], [5.854, 6.356, 11.819], [9.558, 1.253, 12.01], [5.352, 5.102, 9.609], [3.528, 9.011, 10.287], [2.181, 9.75, 11.093], [7.331, 3.168, 13.004], [0.028, 6.51, 5.52], [9.667, 7.659, 11.796], [10.154, 7.907, 7.674], [0.19, 6.852, 10.821], [5.563, 3.87, 5.247], [4.366, 4.037, 7.546], [2.179, 0.885, 11.355], [4.326, 9.26, 6.3], [7.028, 4.199, 5.949], [8.87, 5.176, 9.057], [7.682, 6.046, 9.784], [3.38, 8.829, 8.665], [7.637, 2.713, 6.157], [4.714, 9.894, 10.828], [7.594, 4.217, 14.16], [1.472, 2.885, 6.218], [3.579, 7.51, 10.97], [7.246, 8.964, 11.79], [4.283, 6.601, 12.102], [0.607, 7.782, 6.351], [1.968, 4.714, 11.898], [0.201, 0.11, 6.472], [8.751, 9.007, 11.458], [7.012, 4.013, 11.531], [0.667, 1.406, 11.782], [8.912, 2.401, 12.963], [4.074, 7.404, 13.538], [1.792, 2.91, 7.809], [9.182, 0.542, 6.16], [6.536, 5.353, 10.742], [8.797, 2.153, 9.303], [9.522, 5.233, 7.57], [6.172, 2.05, 13.038], [2.417, 1.544, 9.86], [10.381, 8.952, 8.906], [7.81, 1.194, 6.657], [5.103, 0.162, 6.693], [3.623, 8.076, 7.24], [10.392, 2.332, 9.234], [8.555, 1.408, 10.71], [5.194, 0.178, 8.301], [0.514, 9.245, 5.636], [6.644, 5.122, 7.244], [0.252, 3.848, 5.744], [9.777, 5.136, 5.983], [4.721, 7.566, 15.096], [1.48, 3.951, 13.197], [8.309, 4.967, 5.261], [8.518, 2.268, 18.838], [5.381, 8.427, 21.928], [5.382, 5.708, 21.744], [1.884, 6.962, 23.326], [1.883, 5.709, 21.744], [7.317, 7.009, 19.438], [8.774, 5.693, 19.579], [5.379, 1.707, 23.317], [7.099, 10.329, 19.937], [3.629, 0.414, 23.682], [3.571, 9.777, 20.025], [7.13, 9.544, 22.214], [0.131, 4.3, 22.232], [1.878, 3.182, 21.935], [1.001, 0.664, 16.349], [7.128, 2.854, 23.751], [8.878, 1.707, 23.32], [8.881, 3.185, 21.939], [9.375, 10.107, 17.934], [3.5, 3.269, 18.408], [3.491, 1.871, 19.948], [7.13, 8.108, 23.748], [1.874, 0.458, 21.731], [8.885, 5.713, 21.75], [8.878, 0.46, 21.731], [1.883, 8.429, 21.928], [10.357, 6.991, 19.641], [0.128, 2.853, 23.753], [5.379, 0.456, 21.73], [7.098, 1.832, 16.429], [3.631, 4.297, 22.224], [1.921, 0.645, 19.63], [0.073, 4.503, 20.101], [5.67, 5.93, 19.596], [3.632, 8.11, 23.746], [1.665, 5.821, 19.598], [7.152, 3.169, 17.704], [10.494, 3.186, 18.276], [4.557, 7.308, 18.845], [1.959, 7.407, 18.404], [5.382, 6.96, 23.327], [1.695, 4.439, 18.148], [1.765, 9.908, 17.931], [5.938, 8.592, 15.042], [7.128, 0.412, 23.687], [3.634, 5.665, 23.699], [0.299, 9.255, 15.69], [9.662, 7.547, 16.908], [2.058, 1.9, 17.85], [3.632, 9.545, 22.21], [7.146, 4.469, 20.096], [8.96, 4.561, 17.855], [7.132, 5.666, 23.704], [5.837, 5.006, 17.674], [8.882, 8.431, 21.936], [0.194, 9.723, 20.115], [9.008, 0.544, 19.642], [5.381, 3.181, 21.932], [0.139, 5.666, 23.707], [1.878, 1.707, 23.318], [10.393, 2.367, 16.442], [5.22, 0.63, 19.588], [0.169, 8.515, 18.342], [5.476, 2.446, 18.643], [0.133, 9.547, 22.212], [0.126, 0.412, 23.687], [8.884, 6.964, 23.332], [3.576, 8.699, 17.944], [7.13, 4.299, 22.229], [4.094, 3.972, 16.51], [3.629, 2.854, 23.748], [0.136, 8.11, 23.746], [5.662, 10.112, 12.988], [4.952, 5.044, 16.574], [0.252, 1.776, 19.731], [9.912, 4.467, 14.636], [3.565, 5.12, 12.132], [5.2, 1.585, 10.048], [10.316, 7.894, 15.738], [5.026, 10.13, 17.88], [7.196, 9.917, 16.706], [3.633, 4.748, 19.899], [1.405, 8.65, 13.523], [4.987, 6.039, 15.65], [3.547, 2.792, 14.134], [3.359, 1.364, 12.286], [2.214, 0.87, 14.972], [9.484, 10.172, 12.43], [0.093, 7.038, 14.75]]}, "structure_after_r2SCAN": {"cell_angstrom": [10.5, 10.5, 29.0], "elements": "Si O O Si O O O O O O O O O O Si O O O O Si O Si O Si O O O Si O O Si O Si Si O O O O O Si O O Si Si Si Si Si O O O O O O Si Si O O O Si Si Si Si O O O O O O Si Si O O O O O Hf O O Hf Hf O O O Hf Hf O Hf O Hf O O Hf O O O O O O O O O O Hf Hf O Hf O Hf Hf Hf O O Hf O O O O O O O O Hf O O O O O O Hf O O Hf O Hf Hf O Hf O Hf Hf Hf O O O Sr B O Sr O Sr B O Sr O Sr O Sr O O O O", "tags": "01100000110010110111111101010010011001101110101111100110110000110000011012222112121222122211122222122121112111112111221112112121122211112221212211111111111111111", "positions_angstrom": [[5.218, 5.362, 8.012], [1.347, 6.157, 11.753], [8.211, 3.7, 9.266], [4.324, 3.213, 6.123], [1.137, 1.319, 5.939], [6.629, 0.207, 6.141], [0.399, 10.289, 8.093], [4.559, 6.758, 7.453], [1.761, 3.829, 10.379], [3.437, 8.037, 15.568], [2.836, 3.386, 5.481], [2.194, 7.564, 6.669], [0.842, 7.946, 9.788], [7.838, 1.337, 8.259], [1.389, 2.655, 9.311], [10.154, 5.54, 10.002], [4.456, 1.588, 6.252], [9.17, 9.333, 9.885], [5.841, 6.302, 11.79], [9.484, 1.186, 11.986], [5.456, 5.038, 9.608], [3.558, 8.902, 10.275], [2.205, 9.604, 11.115], [7.264, 2.978, 13.008], [0.028, 6.51, 5.52], [9.758, 7.634, 11.783], [10.154, 7.907, 7.674], [0.242, 6.82, 10.781], [5.563, 3.87, 5.247], [4.366, 4.037, 7.546], [2.089, 0.742, 11.237], [4.326, 9.26, 6.3], [7.028, 4.199, 5.949], [8.891, 5.171, 9.059], [7.747, 6.067, 9.824], [3.38, 8.829, 8.665], [7.637, 2.713, 6.157], [4.745, 9.716, 10.91], [7.316, 3.576, 14.544], [1.472, 2.885, 6.218], [3.575, 7.312, 10.702], [7.261, 8.691, 11.708], [4.25, 6.454, 11.871], [0.607, 7.782, 6.351], [1.964, 4.626, 11.796], [0.201, 0.11, 6.472], [8.754, 8.905, 11.443], [7.176, 4.154, 11.781], [0.59, 1.255, 11.743], [8.871, 2.366, 12.955], [3.994, 7.336, 13.224], [1.792, 2.91, 7.809], [9.182, 0.542, 6.16], [6.621, 5.336, 10.764], [8.742, 2.173, 9.298], [9.522, 5.233, 7.57], [6.12, 1.923, 12.722], [2.2, 1.318, 9.714], [10.381, 8.952, 8.906], [7.81, 1.194, 6.657], [5.103, 0.162, 6.693], [3.623, 8.076, 7.24], [10.315, 2.355, 9.168], [8.498, 1.423, 10.701], [5.194, 0.178, 8.301], [0.514, 9.245, 5.636], [6.644, 5.122, 7.244], [0.252, 3.848, 5.744], [9.777, 5.136, 5.983], [4.662, 7.365, 14.739], [1.43, 3.866, 13.081], [8.309, 4.967, 5.261], [8.489, 2.211, 17.962], [5.381, 8.374, 21.32], [5.382, 5.655, 21.136], [1.884, 6.91, 22.717], [1.883, 5.656, 21.136], [7.282, 6.932, 18.629], [8.778, 5.642, 18.876], [5.379, 1.654, 22.709], [7.124, 10.25, 19.287], [3.629, 0.361, 23.074], [3.534, 9.714, 19.449], [7.13, 9.492, 21.606], [0.131, 4.247, 21.623], [1.878, 3.129, 21.327], [0.824, 0.5, 15.902], [7.127, 2.802, 23.143], [8.878, 1.654, 22.711], [8.88, 3.133, 21.33], [9.47, 10.143, 17.363], [3.534, 3.164, 17.828], [3.548, 1.788, 19.335], [7.13, 8.056, 23.139], [1.874, 0.406, 21.122], [8.884, 5.661, 21.142], [8.877, 0.407, 21.122], [1.882, 8.376, 21.319], [10.361, 6.926, 19.136], [0.128, 2.801, 23.145], [5.379, 0.404, 21.121], [7.04, 0.967, 15.788], [3.63, 4.244, 21.616], [1.905, 0.623, 19.063], [0.079, 4.437, 19.484], [5.685, 5.776, 18.974], [3.632, 8.058, 23.138], [1.668, 5.724, 19.005], [7.121, 2.661, 16.504], [10.497, 3.157, 17.672], [4.471, 7.164, 18.366], [1.889, 7.315, 17.824], [5.381, 6.908, 22.718], [1.741, 4.368, 17.53], [1.77, 9.845, 17.435], [5.966, 8.247, 14.794], [7.127, 0.36, 23.078], [3.634, 5.613, 23.09], [0.277, 8.958, 15.476], [9.366, 7.463, 16.579], [2.036, 1.822, 17.255], [3.631, 9.493, 21.602], [7.209, 4.463, 19.539], [9.141, 4.576, 17.179], [7.132, 5.613, 23.096], [5.738, 4.827, 17.15], [8.882, 8.379, 21.328], [0.175, 9.696, 19.528], [8.988, 0.605, 19.011], [5.381, 3.128, 21.324], [0.139, 5.614, 23.099], [1.877, 1.654, 22.71], [10.365, 2.294, 15.844], [5.245, 0.538, 18.933], [0.164, 8.459, 17.843], [5.492, 2.222, 17.793], [0.132, 9.495, 21.604], [0.126, 0.36, 23.079], [8.884, 6.911, 22.724], [3.526, 8.589, 17.497], [7.13, 4.247, 21.621], [4.123, 3.698, 15.903], [3.628, 2.802, 23.139], [0.135, 8.057, 23.138], [5.9, 9.957, 13.024], [4.924, 4.813, 16.035], [0.222, 1.764, 19.162], [9.922, 4.407, 14.432], [3.575, 4.962, 11.991], [5.176, 1.456, 10.136], [10.15, 7.668, 15.439], [5.027, 9.913, 17.349], [7.246, 9.044, 16.66], [3.638, 4.617, 19.328], [1.566, 8.429, 13.458], [4.859, 5.802, 15.122], [3.309, 2.54, 13.894], [3.328, 1.381, 11.964], [1.956, 0.482, 14.43], [9.273, 10.15, 12.459], [-0.032, 6.792, 14.511]]}, "run_times": ["melt and quench of 2 cells with the learned potential PET-MAD, 64 runs (161 atoms): 2,542 to 6,473 s each on 4 vCPUs (AMD EPYC, Intel Xeon).", "r²SCAN relaxation, 127 runs (161 atoms): 115 to 875 s each on 16 vCPUs (AMD EPYC, Intel Xeon).", "HSE06 single point, 4 runs (161 atoms): 391 to 465 s each on 16 vCPUs (AMD EPYC)."]}